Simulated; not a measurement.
{"formula": "Sr2Zn3Ga4Al", "space_group": "P-4m2", "property": "plasma frequency and Fermi velocity", "method": {"name": "r²SCAN", "program": "The DFT code and BoltzTraP2 26.3.1", "known_error": "In our tests on 28 metals, its plasma frequencies missed the measured ones by 13% in the median and were mostly too high, most of all in the magnets Fe and FeSn, at 1.7 and 2.6 times the measured."}, "notes": ["BoltzTraP2 interpolated the bands from 1632 irreducible k-points. The sums over the Fermi surface are at 300 K, without spin–orbit coupling. The plasma frequency is Drude's, unscreened. All electrons are taken to have one mean free path λ, which isn't calculated. Correlations that make electrons heavier are left out."], "values": {"plasma_frequency_eV": 5.36, "rms_fermi_velocity_1e5_m_per_s": 8.6, "resistivity_times_mean_free_path_1e-16_ohm_m2": 15.4, "lowest_plasma_frequency_eV": 4.01, "highest_plasma_frequency_eV": 5.91, "resistivity_times_mean_free_path_along_best_axis_1e-16_ohm_m2": 12.8, "resistivity_times_mean_free_path_along_worst_axis_1e-16_ohm_m2": 25.6}, "structure": {"cell": {"a": 4.285, "c": 11.049}, "sites": [["Sr", "2g", 0, 0.5, 0.2534], ["Zn", "1a", 0, 0, 0], ["Zn", "2g", 0, 0.5, 0.6331], ["Ga", "1c", 0.5, 0.5, 0.5], ["Ga", "1d", 0, 0, 0.5], ["Ga", "2g", 0, 0.5, 0.8629], ["Al", "1b", 0.5, 0.5, 0]], "relaxed_in": "r²SCAN", "starting_structure": "a calculated one from the Alexandria database"}, "ground_state": {"method": "r²SCAN", "program": "dft", "energy_above_hull_meV_per_atom": 11, "magnetic_order": "none"}, "notes_on_the_results": {"notes": ["The plasma frequency is 5.91 eV in the ab plane and 4.01 along c, with a root mean square of 5.36. On their own k-mesh, these sums have 0.30 states per eV and atom at the Fermi level.", "The resistivity times λ is 12.8 × 10⁻¹⁶ Ω m² in the ab plane and 25.6 along c, with a harmonic mean of 15.4."]}, "run_times": {"this_property": ["r²SCAN single point with band energies (10 atoms, 256 k-points, bands at 50 k-points): 25 s on 4 vCPUs (AMD EPYC).", "r²SCAN single point with band energies, 8 runs (10 atoms, 256 k-points): from 14 s (bands at 105 k-points) to 55 s (bands at 1,632 k-points) on 16 vCPUs (AMD EPYC), summing to 3.8 min.", "BoltzTraP2, band interpolation and Boltzmann transport, 5 runs (10 atoms, 6 bands): from 7 s (50 irreducible k-points) to 27 s (1,632 irreducible k-points) on 4 vCPUs (Intel Xeon), summing to 69 s.", "Together these used 67 vCPU-minutes."]}}